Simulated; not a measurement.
{"formula": "PuH3", "space_group": "P6_3/mmc", "property": "band gap", "method": {"name": "HSE06, without phonons or spin–orbit coupling", "program": "dft", "known_error": "We have no test on such magnets, and in our tests on four magnetic dioxides of actinides HSE06 missed the measured gap by 0.3 eV on average."}, "notes": ["Spin–orbit coupling, which is left out, splits the 5f bands of plutonium, and may change this gap markedly.", "HSE06 with spin–orbit coupling isn't set up here for magnets.", "The remaining notes are on the crystal's structure and ground state.", "A partly filled 5f shell has several states in r²SCAN, and a calculation can end in one that is up to 0.1 eV per atom above the lowest, with another gap and another ranking of the magnetic orders.", "r²SCAN puts the filled 5f levels of plutonium too high and the empty ones too low, so the real gap may be much wider than r²SCAN's.", "r²SCAN can choose the wrong magnetic order, or give one to a crystal that really has none."], "caution": "The crystal's structure or ground state is in some doubt; see the notes after the results.", "structure": {"cell": {"a": 3.752, "c": 6.714}, "sites": [["Pu", "2c", "1/3", "2/3", 0.25], ["H", "2b", 0, 0, 0.25], ["H", "4f", "1/3", "2/3", 0.5922]], "relaxed_in": "r²SCAN", "starting_structure": "a calculated one from the Materials Project"}, "values": {"band_gap_eV": 1.08, "gap_type": "direct", "valence_top_at": "K", "conduction_bottom_at": "K", "least_direct_gap_eV": 1.08, "band_gap_with_spin_orbit_eV": null}, "ground_state": {"method": "r²SCAN", "program": "dft", "energy_above_hull_meV_per_atom": 0, "band_gap_eV": 0.17, "band_gap_with_spin_orbit_eV": 0.0, "magnetic_order": "antiferromagnetic"}, "notes_on_the_results": {"notes": ["The remaining notes are on the crystal's structure and ground state.", "The ground state's moments on plutonium are the spins alone, without the orbital moments that spin–orbit coupling brings. The real moments on plutonium, and their order, may be quite different, or they may vanish."]}, "run_times": {"this_property": ["HSE06 single point with band energies, 2 runs (8 atoms, 108 k-points, bands at 2 k-points, spin-polarised): 24 to 32 s each on 16 vCPUs (AMD EPYC).", "PBEsol+U single point, 2 runs (8 atoms, 48 k-points, spin-polarised): 2 to 4 s each on 4 vCPUs (AMD EPYC).", "PBEsol+U search for the lowest filling of the orbitals (8 atoms, 48 k-points, spin-polarised, light settings): 3 s on 4 vCPUs (AMD EPYC).", "Together these used 16 vCPU-minutes."]}}